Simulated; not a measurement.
{"formula": "CoSb3", "space_group": "Im-3", "property": "shifts of the vibrations at Γ with pressure", "method": {"name": "harmonic modes at Γ, from force constants by perturbation theory in r²SCAN, in cells with 2% less and more volume, with the shape and atoms relaxed", "program": "The DFT code, with our own scripts for the modes and their slopes", "known_error": "In our tests on 14 insulators without moments, half of 62 measured slopes, all under 10 cm⁻¹ per GPa, were met within 0.4, and nine in ten within 1.1."}, "notes": ["A Grüneisen parameter is −d ln ν/d ln V, and a slope is that times the frequency over the bulk modulus, both at zero pressure and 0 K.", "In our tests, two codes' Grüneisen parameters differed by up to 0.15 for lines above 170 cm⁻¹, and mostly by up to 0.4 for those from 90 to 150, and none under 90 was compared. For a line near 90 cm⁻¹ that pressure softens fast, they were −5.9 and −4.4.", "Polar modes are taken at their transverse frequencies.", "The values leave out spin–orbit coupling."], "caution": "The crystal's structure or ground state is in some doubt; see the notes after the results.", "values": {"highest_mode_slope_cm-1_per_GPa": 5.6, "highest_mode_gruneisen_parameter": 1.92, "least_gruneisen_parameter_of_modes_from_50_cm-1": 0.3, "modes": [{"frequency_cm-1": 82, "symmetry": "Tu", "allowed_in": "infrared", "gruneisen_parameter": 0.6, "slope_cm-1_per_GPa": 0.5, "kinetic_energy_and_motion": "Sb 99%"}, {"frequency_cm-1": 87, "symmetry": "Tg", "allowed_in": "Raman", "gruneisen_parameter": 0.3, "slope_cm-1_per_GPa": 0.3, "kinetic_energy_and_motion": "Sb 100%"}, {"frequency_cm-1": 112, "symmetry": "Tg", "allowed_in": "Raman", "gruneisen_parameter": 1.1, "slope_cm-1_per_GPa": 1.4, "kinetic_energy_and_motion": "Sb 100%"}, {"frequency_cm-1": 116, "symmetry": "Au", "allowed_in": "neither Raman nor infrared", "gruneisen_parameter": 0.5, "slope_cm-1_per_GPa": 0.6, "kinetic_energy_and_motion": "Sb 80%, Co 20%"}, {"frequency_cm-1": 122, "symmetry": "Tu", "allowed_in": "infrared", "gruneisen_parameter": 1.2, "slope_cm-1_per_GPa": 1.6, "kinetic_energy_and_motion": "Sb 91%"}, {"frequency_cm-1": 134, "symmetry": "Eu", "allowed_in": "neither Raman nor infrared", "gruneisen_parameter": 0.8, "slope_cm-1_per_GPa": 1.2, "kinetic_energy_and_motion": "Sb 81%, Co 19%"}, {"frequency_cm-1": 134, "symmetry": "Eg", "allowed_in": "Raman", "gruneisen_parameter": 1.5, "slope_cm-1_per_GPa": 2.2, "kinetic_energy_and_motion": "Sb 100%"}, {"frequency_cm-1": 145, "symmetry": "Tu", "allowed_in": "infrared", "gruneisen_parameter": 1.4, "slope_cm-1_per_GPa": 2.3, "kinetic_energy_and_motion": "Sb 96%"}, {"frequency_cm-1": 151, "symmetry": "Tg", "allowed_in": "Raman", "gruneisen_parameter": 1.8, "slope_cm-1_per_GPa": 3.0, "kinetic_energy_and_motion": "Sb 100%"}, {"frequency_cm-1": 152, "symmetry": "Ag", "allowed_in": "Raman", "gruneisen_parameter": 1.7, "slope_cm-1_per_GPa": 2.9, "kinetic_energy_and_motion": "Sb 100%"}, {"frequency_cm-1": 176, "symmetry": "Tu", "allowed_in": "infrared", "gruneisen_parameter": 1.45, "slope_cm-1_per_GPa": 2.8, "kinetic_energy_and_motion": "Sb 90%"}, {"frequency_cm-1": 179, "symmetry": "Tg", "allowed_in": "Raman", "gruneisen_parameter": 1.79, "slope_cm-1_per_GPa": 3.5, "kinetic_energy_and_motion": "Sb 100%"}, {"frequency_cm-1": 179, "symmetry": "Ag", "allowed_in": "Raman", "gruneisen_parameter": 1.57, "slope_cm-1_per_GPa": 3.0, "kinetic_energy_and_motion": "Sb 100%"}, {"frequency_cm-1": 186, "symmetry": "Eg", "allowed_in": "Raman", "gruneisen_parameter": 1.7, "slope_cm-1_per_GPa": 3.5, "kinetic_energy_and_motion": "Sb 100%"}, {"frequency_cm-1": 243, "symmetry": "Tu", "allowed_in": "infrared", "gruneisen_parameter": 1.78, "slope_cm-1_per_GPa": 4.7, "kinetic_energy_and_motion": "Co 87%; stretches Co–Sb"}, {"frequency_cm-1": 248, "symmetry": "Au", "allowed_in": "neither Raman nor infrared", "gruneisen_parameter": 1.84, "slope_cm-1_per_GPa": 5.0, "kinetic_energy_and_motion": "Co 80%, Sb 20%; stretches Co–Sb"}, {"frequency_cm-1": 252, "symmetry": "Tu", "allowed_in": "infrared", "gruneisen_parameter": 1.75, "slope_cm-1_per_GPa": 4.8, "kinetic_energy_and_motion": "Co 89%; stretches Co–Sb"}, {"frequency_cm-1": 260, "symmetry": "Eu", "allowed_in": "neither Raman nor infrared", "gruneisen_parameter": 2.06, "slope_cm-1_per_GPa": 5.8, "kinetic_energy_and_motion": "Co 81%, Sb 19%; stretches Co–Sb"}, {"frequency_cm-1": 268, "symmetry": "Tu", "allowed_in": "infrared", "gruneisen_parameter": 1.92, "slope_cm-1_per_GPa": 5.6, "kinetic_energy_and_motion": "Co 86%; stretches Co–Sb"}], "bulk_modulus_GPa": 92}, "measured": ["The measured highest zone-centre phonon that isn't an LO mode is 275 cm⁻¹ (quoted by Veithen and Ghosez, arXiv:cond-mat/0406418, 2004).", "A measured frequency includes anharmonicity, which a harmonic one leaves out, and a mode that the measurement doesn't see can lie higher.", "Measured: bulk modulus 84 GPa (skutterudite).", "Measured: bulk modulus 93 GPa (skutterudite)."], "structure": {"cell": {"a": 9.056}, "sites": [["Co", "8c", 0.25, 0.25, 0.25], ["Sb", "24g", 0, 0.1586, 0.334]], "relaxed_in": "r²SCAN", "starting_structure": "a measured one from the Crystallography Open Database"}, "ground_state": {"method": "r²SCAN", "program": "dft", "energy_above_hull_meV_per_atom": 0, "magnetic_order": "none"}, "notes_on_the_results": {"notes": ["A separate calculation of its harmonic spectrum, by frozen waves, found no imaginary mode at its own wavevectors.", "The remaining notes are on the crystal's structure and ground state.", "In r²SCAN, a gap as narrow as this crystal's is often half the real one, or less."]}, "run_times": {"this_property": ["r²SCAN relaxation in a fixed cell, 3 runs (16 atoms, 5×5×5 k-mesh, 3 steps): 7 to 10 s each on 16 vCPUs (AMD EPYC), summing to 24 s.", "r²SCAN DFPT Γ-point phonons with their ground state, 3 runs (16 atoms, 5×5×5 k-mesh): 79 to 83 s each on 16 vCPUs (AMD EPYC), summing to 4.0 min.", "Together these used 71 vCPU-minutes."]}}